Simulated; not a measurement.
{"formula": "Ba3LaAu4", "space_group": "Pm", "property": "Bader charges", "method": {"name": "r²SCAN, with Bader's analysis of the density", "program": "our DFT code", "known_error": "In our tests on over 100 crystals, our DFT code's and VASP's mean charges of an element differed by 0.01 e in the median, and by about 0.3 e at most, in perchlorates, where our DFT code's match a calculation with all the electrons."}, "notes": ["Sites are numbered by element in the order of the structure's list, and are given only where an element's atoms differ by 0.05 e or more.", "A Bader charge is not an oxidation state: in a salt it's usually smaller, and in an alloy it also counts how the atoms share the space.", "Our own script averages the atoms' charges, and gives any maximum of the density on a bond between two like atoms of a non-metal or metalloid to those atoms.", "Electrons between the atoms, as in an electride, count as an atom's unless the density has a maximum there.", "The values leave out spin–orbit coupling."], "structure": {"cell": {"a": 6.246, "b": 5.041, "c": 8.067, "beta": 92.89}, "sites": [["Ba", "1a", 0, 0, 0], ["Ba", "1a", 0.2072, 0, 0.4952], ["Ba", "1b", 0.4958, 0.5, 0.8769], ["La", "1b", 0.7069, 0.5, 0.3702], ["Au", "1a", 0.5248, 0, 0.1702], ["Au", "1a", 0.7099, 0, 0.6215], ["Au", "1b", 0.2021, 0.5, 0.2348], ["Au", "1b", 0.9761, 0.5, 0.7111]], "relaxed_in": "r²SCAN", "starting_structure": "a calculated one from the Open Quantum Materials Database"}, "values": {"mean_charges_e": {"Ba": 1.19, "La": 1.47, "Au": -1.26}, "charges_of_unlike_sites_e": {"Au1": -1.32, "Au2": -1.22, "Au3": -1.33, "Au4": -1.19}, "mean_basin_volumes_Å3": {"Ba": 29.0, "La": 25.8, "Au": 35.2}}, "ground_state": {"method": "r²SCAN", "program": "our DFT code", "energy_above_hull_meV_per_atom": 30, "magnetic_order": "none"}, "run_times": {"this_property": ["Our DFT code, r²SCAN single point with Bader charges (8 atoms, 336 k-points): 27 s on 16 vCPUs (AMD EPYC)."]}}